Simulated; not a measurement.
{"formula": "Ca2Cu15Ga2", "space_group": "R-3m", "property": "orbital make-up of the electronic states", "method": {"name": "r²SCAN, with Löwdin's projections of the states", "program": "our DFT code", "known_error": "In our tests on 61 crystals, our DFT code and VASP agreed within 0.05 eV on a centre and 1 point on a share nine times in ten, but another choice of orbitals often changes a share by 10 to 60% of itself, and typically moves a centre by 0.1 eV, or by 0.3 for an early metal's d and 0.7 for a metal's p."}, "notes": ["Our DFT code projects the states on free atoms' orbitals, made orthogonal by Löwdin's method, and our own script averages over energy, so counts and shares are approximate.", "A shell's centre is the mean energy of the middle 80% of its filled states, over all its element's atoms, and its marks are the means around their 10% and 90% points. Its count includes its share of the bonds, so a formally empty shell has one too.", "Energies are from the Fermi level, and states are counted down to −12 eV, or −17 for Ga 4s and Ga 4p. A shell may have gaps between its marks, so its centre is a mean and needn't be a level. Weight in a distant band can pull a mark far out, and the centre too.", "Densities of states are of both spins, and are converged to about 5%, except beside narrow peaks and in dips. Those at the Fermi level are averaged over about 0.1 eV, so beside a steep edge they take in its tail.", "The empty d shell of Ca is projected on for the shares, and not for the counts.", "The d shell of Ca is wide enough to take in part of the neighbours' states, so its weight at the Fermi level can be too high."], "caution": "Some of these results are doubtful; see the notes after them.", "values": {"filled_shells": {"Cu 3d": {"electrons_per_atom": 9.8, "centre_eV": -3.08, "lower_mark_eV": -4.4, "upper_mark_eV": -2.0}, "Ga 4s": {"electrons_per_atom": 1.4, "centre_eV": -6.5, "lower_mark_eV": -9.9, "upper_mark_eV": -1.1}, "Ga 4p": {"electrons_per_atom": 2.7, "centre_eV": -3.93, "lower_mark_eV": -7.4, "upper_mark_eV": -0.4}}, "states_at_the_fermi_level_per_eV_per_atom": 0.38, "mean_states_per_eV_per_atom_in_ranges_from_the_fermi_level": {"−1.5 to 0 eV": 0.38, "−0.3 to 0 eV": 0.38, "0 to 0.3 eV": 0.38, "0 to 1.5 eV": 0.35}, "shares_at_the_fermi_level_percent": {"Cu 3d": 23, "Ga 4p": 20, "Ca 3d": 10, "Ga 4s": 2, "the rest": 45}, "states_at_the_fermi_level_per_eV_per_atom_of_its_element": {"Ca 3d": 0.34, "Cu 3d": 0.11, "Ga 4s": 0.066, "Ga 4p": 0.71}}, "structure": {"cell": {"a": 8.55, "c": 12.468}, "sites": [["Ca", "6c", 0, 0, 0.3481], ["Cu", "9d", 0.5, 0, 0.5], ["Cu", "18f", 0.2987, 0, 0], ["Cu", "18h", 0.1652, 0.8348, 0.1785], ["Ga", "6c", 0, 0, 0.1019]], "relaxed_in": "r²SCAN", "starting_structure": "a calculated one from the Alexandria database"}, "ground_state": {"method": "r²SCAN", "program": "our DFT code", "energy_above_hull_meV_per_atom": 37, "magnetic_order": "none"}, "notes_on_the_results": {"notes": ["Within 1.5 eV of the Fermi level the density of states, per eV and atom and averaged over about 0.1 eV, is highest (0.47) at −1.35 eV. Within 1.5 eV of the Fermi level it is lowest (0.29) at +1.25 eV.", "The rest of the states lies in shells that aren't named, such as most elements' outer s, or in no orbital, as between the atoms. At the Fermi level it is so large that the named shells are a poor description. Most metals' empty p shells aren't projected on, so their neighbours' counts and shares take in part of that weight."]}, "run_times": {"this_property": ["Our DFT code, r²SCAN single point with density of states, 2 runs (19 atoms, 6×6×6 k-mesh, 11×11×11 k-mesh for the density of states): 87 to 99 s each on 16 vCPUs (Intel Xeon).", "Of these, the runs added for the analysis of the shells (methods run: r²SCAN) used 23 vCPU-minutes.", "Of these, the runs added for the analysis of the Fermi level (methods run: r²SCAN) used 26 vCPU-minutes.", "A calculation may also rest on runs that weren't added for it."]}}